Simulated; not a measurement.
{"formula": "Y3NiAl3Ge2", "space_group": "P-62m", "property": "optical response and colour of a metal", "method": {"name": "r²SCAN", "program": "dft", "known_error": "In our tests on 21 metals, its reflectance near 633 nm missed the measured one by 4 percentage points in the median, but by 19 to 28 in copper, TiN and AuAl₂, and in an earlier test by 38 in VN."}, "notes": ["The spectrum is that of independent particles, without local fields or spin–orbit coupling. The free electrons' damping isn't calculated, but taken as 0.1 eV. The transitions between bands are smeared by 0.1 eV, and their lifetimes, which would smooth peaks and dips, are left out.", "A reflectance is a flat surface's at normal incidence, and the colour is that of its mirror reflection in daylight. They and ε are means over polarisations. The film is free-standing and has that mean ε, and the sunlight is AM1.5G. The sphere is far smaller than the wavelength, and a value for a range is a mean over photon energy. The dip is the lowest clear local minimum from 390 to 750 nm, and its place is only rough.", "The lowest plasmon is taken as the first energy at which ε₁ rises through zero with an ε₂ under 2, or under 5 if that zero is sharp. The strongest peak of energy loss can lie far higher. Over 8 eV ε₁ often grazes zero, so the plasmon can be many eV wide, and another zero could have counted. Its energy hasn't been tested against measurement."], "values": {"unscreened_plasma_energy_of_free_electrons_eV": 3.2, "least_unscreened_plasma_energy_over_polarisations_eV": 2.78, "polarisation_of_plasmon_and_onset": "across c", "lowest_plasmon_eV": 15.3, "interband_onset_eV": null, "reflectance_percent": {"450 nm": 49, "550 nm": 48, "633 nm": 48, "650 nm": 50}, "permittivity_at_633_nm": {"ε1": 5.9, "ε2": 17}, "dip_in_reflectance": {"wavelength_nm": 600, "reflectance_percent": 46}, "interband_ε2": {"0.5 eV": 26, "0.75 eV": 8.9, "1 eV": 12, "1.25 eV": 21, "1.5 eV": 26, "2 eV": 16, "3 eV": 17, "5 eV": 8.4}, "colour_CIELAB": {"L*": 75, "a*": -1, "b*": -2, "C*": 2}, "sunlight_absorbed_by_an_opaque_piece_percent": 49, "daylight_through_a_10_nm_film_percent": 23, "width_of_hyperbolic_range_eV": 0.0, "absorption_of_a_small_sphere_in_water_um2_per_um3": {"400 to 700 nm": 11, "700 to 1350 nm": 4.1}, "mean_interband_ε2_from_800_to_2500_nm": 16}, "structure": {"cell": {"a": 6.933, "c": 4.165}, "sites": [["Y", "3f", 0.4034, 0, 0], ["Ni", "1a", 0, 0, 0], ["Al", "3g", 0.7736, 0, 0.5], ["Ge", "2d", "1/3", "2/3", 0.5]], "relaxed_in": "r²SCAN", "starting_structure": "a measured one from the Crystallography Open Database"}, "ground_state": {"method": "r²SCAN", "program": "dft", "energy_above_hull_meV_per_atom": 0, "magnetic_order": "none"}, "notes_on_the_results": {"notes": ["The free electrons' plasma energy is 3.20 eV (3.4 across c and 2.8 along c). The plasmon is given for light polarised across c, where the crystal conducts best. That polarisation's ε₁ first rises through zero at 0.84 eV, but with an ε₂ of 13 that is too damped to count as a plasmon. The lowest zero that is sharp, or has little loss, is the plasmon at 15.30 eV.", "Up to 8 eV, the mean ε₂ of the transitions between bands has local peaks of 27 at 1.6 eV and 21 at 2.4 eV. For light polarised across c, the ε₂ of the transitions between bands is already over 1 at 0.3 eV, the lowest energy that is looked at, so no onset is given. A clear window, in which it stays under 1 just above the plasmon, is looked for only where the plasmon lies under 5 eV.", "At 633 nm, by axis, ε is 9.3 + 18i across c and −0.92 + 15i along c. Depending on the polarisation, it reflects 47% across c and 50% along c, a contrast of 3 points.", "The absorption of a small sphere of it in water has no strong, clear peak between 0.5 and 5 eV, but rises to 62 μm² per μm³ by 5 eV. The sphere's plasmon needs ε₁ near −3.5 and a small ε₂.", "From 3.57 eV to 4.10 eV, ε₁ is negative for one polarisation and positive for another, and that is the widest of several such stretches. But to count as hyperbolic it has to be larger in size than ε₂ in both, and no such range is 0.05 eV wide. Within that stretch it comes nearest at 3.66 eV, where ε is −2.5 + 19i across c and 2.5 + 18i along c."]}, "run_times": {"this_property": ["r²SCAN single point with independent-particle optics (9 atoms, 539 k-points, 71 empty bands): 22 min on 4 vCPUs (AMD EPYC)."]}}